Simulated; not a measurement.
{"formula": "BaYNiO4", "space_group": "I4mm", "property": "band gap", "method": {"name": "HSE06, without phonons or spin–orbit coupling", "program": "dft", "known_error": "In our tests HSE06 and r²SCAN disagreed on which magnets are half-metals, as on Co₂MnSi and Co₂FeSi, and we have no test of one spin's gap against measurement."}, "notes": ["HSE06 exaggerates a metal's splitting of the spins, and can make a half-metal of one that really has no such gap, or no moments.", "The calculation keeps the crystal's symmetry, so it could miss a gap that needs orbitals or charges to order, or atoms to pair.", "The remaining notes are on the crystal's structure and ground state.", "r²SCAN+U can choose the wrong magnetic order, or give one to a crystal that really has none."], "caution": "The crystal's structure or ground state is in some doubt; see the notes after the results.", "structure": {"cell": {"a": 3.811, "c": 12.698}, "sites": [["Ba", "2a", 0, 0, 0], ["Y", "2a", 0, 0, 0.2811], ["Ni", "2a", 0, 0, 0.6521], ["O", "2a", 0, 0, 0.4565], ["O", "2a", 0, 0, 0.8042], ["O", "4b", 0, 0.5, 0.1646]], "relaxed_in": "r²SCAN+U (U = 2.4 eV on Ni)", "starting_structure": "a guess, made by putting other elements into a known structure and scaling its cell"}, "values": {"band_gap_eV": 0.0, "gap_of_one_spin_eV": 3.06, "sizes_of_the_largest_moments_within_atomic_spheres_μB": {"Ni": 1.18}}, "ground_state": {"method": "r²SCAN+U", "program": "dft", "energy_above_hull_meV_per_atom": 122, "band_gap_eV": 0.0, "magnetic_order": "ferromagnetic", "kind_of_order_is_decided_in_this_method": false}, "notes_on_the_results": {"notes": ["It is a half-metal in HSE06: the minority spin has a gap of 3.06 eV, with the Fermi level about 1.0 eV above the gap's lower edge.", "In r²SCAN+U it is a half-metal too.", "The remaining notes are on the crystal's structure and ground state.", "The magnetic order is undecided, since the lowest states are too close to rank with confidence.", "The Ni ions lie on a symmetry axis and, by a rough count from the net moment, may have their d level partly filled, and no run started from a Jahn–Teller distortion that alternates from ion to ion. So r²SCAN+U could have missed a gap that needs such a distortion, or an order of the orbitals or charges.", "The crystal comes out as a metal with its U, which suits insulators: a U favours moments, and an order of charges or orbitals that would open a gap can be missed."]}, "run_times": {"this_property": ["HSE06 single point with band energies, 2 runs (7 atoms, 147 k-points, bands at 4 k-points, spin-polarised): 27 to 30 s each on 16 vCPUs (AMD EPYC).", "PBEsol+U single point, 2 runs (7 atoms, 32 k-points, spin-polarised): 6 s each on 4 vCPUs (AMD EPYC).", "PBEsol+U search for the lowest filling of the orbitals (7 atoms, 32 k-points, spin-polarised, light settings): 8 s on 4 vCPUs (AMD EPYC).", "Together these used 17 vCPU-minutes."]}}